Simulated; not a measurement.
{"formula": "MgBeS2", "space_group": "I-42d", "property": "point defect", "of": {"defect": "Mg on Be's site"}, "method": {"name": "HSE06 supercell at one k-point, with the atoms held where r²SCAN left them after a search in PBEsol, and corrected for its size", "program": "VASP 6.6.1, with our DFT code for the band gap and the permittivities, and pydefect 0.10.1 for the correction", "known_error": "This sort of defect wasn't checked systematically, but donors' levels deeper than 0.1 eV were 0.3 eV from measured ones on average, and anion vacancies' 0.5 eV; it binds localised holes less deeply than our study in r²SCAN, by up to 2 eV in the widest gaps."}, "notes": ["Charges from +2 to −2 were calculated, in a supercell of 48 atoms whose images lie 9.9 Å apart. There, at one mean-value k-point, away from Γ, VASP relaxed 15 defect structures with PBEsol, and then, with r²SCAN, the best at each charge that the defect held. A relaxation stops, often at its first step in the second functional, once it is predicted to gain under 4 meV more in the first or 8 meV in the second, and that gain is counted. One that runs out of steps may have up to 50 meV left. The size correction (after Kumagai and Oba) uses a static permittivity of 7.1 to 7.4 by axis.", "An electron that might trap itself beside it wasn't sought. Only the nearest neighbours are listed, so longer bonds may be left out.", "The remaining notes are on the crystal's structure and ground state.", "The gap in r²SCAN is typically 20 to 30% too narrow, by our tests."], "caution": "Some of these results are doubtful; see the notes after them.", "values": {"host_band_gap_eV": 4.18, "stable_charges": [0], "transition_levels": []}, "structure": {"cell": {"a": 5.361, "c": 10.105}, "sites": [["Mg", "4a", 0, 0, 0], ["Be", "4b", 0, 0, 0.5], ["S", "8d", 0.2986, 0.25, 0.125]], "relaxed_in": "r²SCAN", "starting_structure": "a calculated one from the Alexandria database"}, "ground_state": {"method": "r²SCAN", "program": "our DFT code", "energy_above_hull_meV_per_atom": 63, "magnetic_order": "none"}, "notes_on_the_results": {"notes": ["VASP then ran HSE06 on two of the defect's structures and on the perfect cell, with the atoms held. Those are the states that were stable in r²SCAN or might become so, and the hybrid hasn't tested any other charge. The valence-band top is the perfect cell's highest level, moved by r²SCAN's step from its k-point to the true top, and the gap of 4.2 eV is HSE06's by our DFT code.", "The defect is neutral at every Fermi level, with no level found in the gap. No positive state was found to be stable in the gap (though the crossing (+1/0) lies only 0.27 eV inside the valence band). No negative state was found to be stable in the gap.", "Counting from the valence-band top, the study from r²SCAN's energies, in the same gap, has (+1/0) at 0.03 eV. That study's energy at a charge of +1 isn't plain r²SCAN's, whose self-interaction tends to spread a carrier. The trapped hole's energy is taken from its orbital, as calculated in the same structure without that carrier.", "At a charge of 0, it has 4 S at 2.36 Å, where Be had 4 S at 2.13 Å.", "HSE06 often makes so wide a gap too narrow, by a few tenths of an eV or, in the widest, by over 2 eV, so levels may lie further from one edge or both than is given, and one just inside the true gap may be missed."]}, "run_times": {"this_property": ["Our DFT code, r²SCAN single point (8 atoms, 75 k-points): 3 s on 4 vCPUs (Intel Xeon 6975P-C).", "Our DFT code, HSE06 single point (8 atoms, 32 k-points): 5 s on 16 vCPUs (AMD EPYC).", "Our DFT code, r²SCAN single point with band energies (8 atoms, 147 k-points, bands at 4 k-points): 3 s on 4 vCPUs (Intel Xeon 6975P-C).", "Our DFT code, r²SCAN DFPT Γ-point phonons, permittivity and Born charges with their ground state (8 atoms, 75 k-points, further k-points of its own for the field's response): 24 s on 4 vCPUs (AMD EPYC).", "pydefect, finite-size charge corrections, 18 runs: 2 to 3 s each on 4 vCPUs (AMD EPYC), summing to 39 s.", "Its runs, timed or not, include those on the perfect crystal, and the semilocal search for the defect's structures."]}}